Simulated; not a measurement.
{"property": "migration barrier, by several methods", "host": "GaN", "host_structure": "wurtzite", "defect": "interstitial Br", "charge": -1, "unpaired_electrons": 0, "definition": "The highest point of the lowest path that was found on which the guest can travel without end in at least one direction, counted from the defect's lowest form (a form is a relaxed local minimum), at a fixed charge and spin. As for diffusion in equilibrium, the path needn't pass through that form, though a guest that starts there has to get out of it first. The guest may take a host atom's site while that atom stays beside it (within 3.3 Å for the lowest form, unless the path has a lower one, and about 4.7 Å on the way, or 0.3 Å more in the larger cell). It leaves out the energy to form the defect, and any trapping at others. That path is r²SCAN's, for travel in all three dimensions, to within about 0.05 eV. A rough first look in r²SCAN tried the charges +1 and −1. This one was taken as the usual ion. It needn't be the stable one at a given Fermi level.", "in_every_method": "The structures are r²SCAN's, in fixed supercells on the host's r²SCAN lattice, and the other methods' values are at those. A method shares the doubts of those that it builds on. There is no zero-point, thermal or spin–orbit term, and the two functionals have no added dispersion term. The values are for supercells with no spin polarisation, and a state with opposite moments on two parts of the defect can be lower. A charged cell has a uniform background, and no correction, which would nearly cancel in a barrier.", "check_against_measurements": "Only the two functionals were set against measurements of anything like this defect. The search can miss a lower form or path, which no later method would mend, and a measured barrier can include trapping or be along a harder direction.", "methods": [{"method": "r²SCAN", "program": "dft", "how": "Plane-wave PAW DFT, on the host's r²SCAN lattice, with the supercell fixed and all atoms free. Forms were relaxed from many starts and joined by climbing-image elastic bands, in r²SCAN at 420 eV, in 96 sites with one mean-value k-point. The search then went on from its low forms and hops in 300 sites with one mean-value k-point. In all it took 96 relaxations and 69 bands in r²SCAN. r²SCAN's barrier is from single points on the deciding structures, at 520 eV with 2×2×2 k-points. Those runs were made earlier, and aren't among the times below.", "known_error": "It missed 10 loosely measured barriers of interstitials, most in nitrides, by 0.43 eV on average (at worst 1.15 too low).", "barrier_eV": 1.38}, {"method": "HSE06", "program": "dft", "how": "r²SCAN's value, plus the change from r²SCAN to HSE06 in self-consistent single points, in 96 sites at 520 eV with one mean-value k-point.", "known_error": "With its own structures it did about as well as r²SCAN on those.", "barrier_eV": 1.32}, {"method": "RPA+ on r²SCAN's orbitals", "program": "dft", "how": "r²SCAN's value, plus the change from r²SCAN to exact exchange with random-phase correlation and a local short-range correction, evaluated once on r²SCAN's orbitals. That is for the whole cell of 96 sites at 500 eV, without the cores' correlation, at the one k-point (½, ½, 0).", "known_error": "It wasn't checked on this sort of defect, and was no nearer than r²SCAN to other guests' measured barriers. Another k-point moved its change by up to 0.24 eV in a test with a small gap, and by 0.03 or less in four others.", "barrier_eV": 1.49, "each_run_with_its_scf": ["30.6 minutes on 32 vCPUs, with 30 GiB", "31.9 minutes on 32 vCPUs, with 30 GiB"]}, {"method": "RPA+ on HSE06's orbitals", "program": "dft", "how": "HSE06's value, plus the change from HSE06 to exact exchange with random-phase correlation and a local short-range correction, evaluated once on HSE06's orbitals. That is for the whole cell of 96 sites at 500 eV, without the cores' correlation, at the one k-point (½, ½, 0).", "known_error": "It wasn't checked on this sort of defect, and was no nearer than r²SCAN to other guests' measured barriers. Other k-points moved its change by up to 0.05 eV in five hops in Si and Ge.", "barrier_eV": 1.48, "each_run_with_its_scf": ["38.4 minutes on 32 vCPUs, with 37 GiB", "41.4 minutes on 32 vCPUs, with 37 GiB"]}, {"method": "CCSD(T) embedded in RPA+", "program": "dft", "how": "The value in RPA+ on HSE06's orbitals, plus the change when coupled cluster with singles, doubles and perturbative triples replaces it for 46 electrons on and around 1 Br, 3 Ga and 1 N, in the same cell and at the same k-point. It keeps about 8 to 11 virtual natural orbitals for each occupied one, with an MP2 correction for more. The rest of the crystal stays in RPA+.", "known_error": "It wasn't checked on this sort of defect, and was no nearer than r²SCAN to other guests' measured barriers. A larger region or more virtual orbitals moved it by up to 0.03 eV in five simple closed-shell hops.", "barrier_eV": 1.49, "each_run_with_its_scf_and_rpa": ["73.0 minutes on 32 vCPUs, with 37 GiB", "66.9 minutes on 32 vCPUs, with 38 GiB"]}], "warnings_in_those_runs": {"correlation_precision": "With these settings, the correlated method runs partly below double precision."}, "structures": {"about": "r²SCAN's places in the smaller cell, in Å, of the atoms near the change, at the minimum and then at the saddle, where like atoms are paired by nearness. The saddle needn't lie beside the minimum, so the arrows needn't show a single hop, and an atom's periodic image may be nearer to the guest than the place that is shown. A star marks CCSD(T)'s region.", "unit_cell_ang": [[3.183, 0.0, 0.0], [-1.591, 2.757, 0.0], [0.0, 0.0, 5.183]], "supercell_ang": [[0.0, 0.0, -10.367], [9.549, -5.513, 0.0], [-9.549, -5.513, 0.0]], "atoms": ["Br* 0.00 0.00 0.00 → -0.38 1.21 -0.03", "Ga* 0.00 0.00 -2.16 → -0.04 0.00 -1.95", "N* 0.00 0.00 2.31 → 0.03 -0.09 2.04", "Ga* -1.60 2.70 -1.01 → -1.58 2.67 -1.49", "Ga* -1.62 0.93 1.86 → -1.68 0.89 1.95", "N -1.75 1.01 -1.93 → -1.82 0.87 -2.18", "N -1.60 2.71 0.98 → -1.64 2.80 1.65", "Ga 1.63 0.94 1.86 → 1.62 0.94 1.77", "Ga 0.00 -1.88 1.86 → 0.00 -1.93 1.76", "Ga 1.60 2.70 -1.01 → 1.61 2.73 -1.01", "N 1.61 2.71 0.98 → 1.66 2.79 1.00", "N 1.75 1.01 -1.93 → 1.72 0.95 -1.86", "N 0.00 -2.02 -1.93 → 0.00 -1.90 -1.74", "Ga 0.00 3.65 1.58 → 0.03 3.68 1.68", "N 0.00 3.65 -1.60 → 0.04 3.71 -1.72", "Ga -3.13 0.03 -1.00 → -3.15 0.02 -1.04", "N -3.15 0.03 0.98 → -3.16 0.01 0.97", "Ga -1.53 -2.73 -1.01 → -1.57 -2.75 -0.98", "Ga 3.14 0.03 -1.01 → 3.16 0.01 -1.00", "Ga 1.54 -2.73 -1.01 → 1.57 -2.74 -0.98"]}, "run_times": ["r²SCAN single point, in the DFT code, 2 runs (97 atoms): 11 s each on 16 vCPUs (AMD EPYC).", "HSE06 single point, in the DFT code, 2 runs (97 atoms): 60 to 61 s each on 16 vCPUs (AMD EPYC).", "RPA+ single point on r²SCAN's orbitals, in the DFT code, 2 runs (97 atoms): 1,839 to 1,915 s each on 32 vCPUs (AMD EPYC).", "RPA+ single point on HSE06's orbitals, in the DFT code, 2 runs (97 atoms): 2,307 to 2,485 s each on 32 vCPUs (AMD EPYC).", "CCSD(T) within RPA+ single point on HSE06's orbitals, in the DFT code, 2 runs (97 atoms): 4,018 to 4,380 s each on 32 vCPUs (AMD EPYC)."]}